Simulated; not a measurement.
{"formula": "Na2SrPuBr8", "space_group": "P2/m", "property": "electric field gradients and quadrupole couplings", "method": {"name": "r²SCAN+U (U = 1 eV on Pu)", "program": "dft", "known_error": "In our tests on 74 crystals, none a known magnet or with a U, 83 quadrupole couplings lay typically 10% from the measured ones, but small ones can be far off, and in four salts with nearly degenerate d orbitals Fe's Mössbauer splittings were mostly 1.6 to 3 times too large."}, "notes": ["The gradients are for atoms at rest. Vzz is the tensor's principal value of largest size. A coupling is the size of eQVzz/h, for the isotope's tabulated quadrupole moment Q (Stone, IAEA, INDC(NDS)-0833, 2021). A site's number counts its element's sites in the structure's order.", "Spin–orbit coupling is left out, which can move the gradients at and beside Pu. In our tests it moved some heavy elements' by next to nothing, and Bi's in Bi₂Se₃ by over half.", "The gradients are those of the magnetic state, whose order, uneven filling of the orbitals or slight distortion can give a site a gradient or an asymmetry that the structure's symmetry forbids. Where it makes a site's atoms differ, the largest is given. An NQR line leaves out the hyperfine field of that order, which would split it.", "The remaining notes are on the crystal's structure and ground state.", "r²SCAN+U can choose the wrong magnetic order, or give one to a crystal that really has none."], "caution": "Some of these results are doubtful; see the notes after them.", "structure": {"cell": {"a": 6.652, "b": 8.98, "c": 7.006, "beta": 91.68}, "sites": [["Na", "2i", 0, 0.2393, 0], ["Sr", "1g", 0.5, 0, 0.5], ["Pu", "1h", 0.5, 0.5, 0.5], ["Br", "2m", 0.228, 0, 0.163], ["Br", "2n", 0.2484, 0.5, 0.1789], ["Br", "4o", 0.2695, 0.2745, 0.6554]], "relaxed_in": "r²SCAN+U (U = 1 eV on Pu)", "starting_structure": "a calculated one from the Alexandria database"}, "values": {"sites": {"Na": {"Vzz_1e21_V_per_m2": 0.59, "asymmetry": 0.17, "isotope": "23Na", "quadrupole_coupling_size_MHz": 1.49, "highest_NQR_line_MHz": 0.749}, "Sr": {"Vzz_1e21_V_per_m2": -7.72, "asymmetry": 0.58, "isotope": "87Sr", "quadrupole_coupling_size_MHz": 56.9, "highest_NQR_line_MHz": 9.23}, "Pu": {"Vzz_1e21_V_per_m2": null}, "Br1": {"Vzz_1e21_V_per_m2": -5.08, "asymmetry": 0.14, "Vzz_axis": "at 80° to its shortest bond (to Na)", "isotope": "79Br", "quadrupole_coupling_size_MHz": 37.9, "highest_NQR_line_MHz": 19.0}, "Br2": {"Vzz_1e21_V_per_m2": 12.5, "asymmetry": 0.8, "Vzz_axis": "towards a neighbouring Pu", "isotope": "79Br", "quadrupole_coupling_size_MHz": 93.3, "highest_NQR_line_MHz": 51.4}, "Br3": {"Vzz_1e21_V_per_m2": 14.1, "asymmetry": 0.81, "Vzz_axis": "towards a neighbouring Pu", "isotope": "79Br", "quadrupole_coupling_size_MHz": 105, "highest_NQR_line_MHz": 58.2}}}, "ground_state": {"method": "r²SCAN+U", "program": "dft", "energy_above_hull_meV_per_atom": 47, "magnetic_order": "ferromagnetic", "kind_of_order_is_decided_in_this_method": false}, "notes_on_the_results": {"notes": ["In 10²¹ V/m², Vzz comes out as +14.1 (asymmetry 0.81) at Pu. That isn't given as a value, since the f shell may be partly filled, and this calculation can't be relied on for which of its orbitals are filled.", "By Löwdin's projections, Br1's p orbital along the axis of Vzz holds 1.91 electrons, and the two across it 1.86 each on average; Br2's p orbital along the axis of Vzz holds 1.72 electrons, and the two across it 1.83 each on average; Br3's p orbital along the axis of Vzz holds 1.70 electrons, and the two across it 1.82 each on average. These counts move charge from anions to cations, so they compare only between sites with like neighbours, and to about 0.03 electron. In our tests an imbalance of under 0.2 electron followed the gradient poorly.", "Where the asymmetry is near 1, Vzz's sign and axis say little.", "The remaining notes are on the crystal's structure and ground state.", "The ground state's moments on plutonium are the spins alone, without the orbital moments that spin–orbit coupling brings. The real moments on plutonium, and their order, may be quite different, or they may vanish.", "The magnetic order is undecided, since the lowest states are too close to rank with confidence.", "The electrons with a U may settle in several states, and this is the lowest that a search found in this cell."]}, "run_times": {"this_property": ["r²SCAN+U single point with electric field gradients (12 atoms, 120 k-points, spin-polarised): 37 s on 16 vCPUs (Intel Xeon).", "r²SCAN+U single point (12 atoms, 120 k-points, spin-polarised): 50 s on 16 vCPUs (Intel Xeon).", "Together these used 23 vCPU-minutes."]}}